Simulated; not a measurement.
{"formula": "Mg3CuAu2", "space_group": "Cmmm", "property": "Mössbauer parameters", "of": {"nucleus": "197Au"}, "method": {"name": "r²SCAN", "program": "dft", "known_error": "Those of linear gold(I) were 11 to 38% too small, and those of square-planar gold(III) up to 1.9 mm/s off, most of all where the measured one is near zero."}, "notes": ["Spin–orbit coupling is left out, which can move the gradients at and beside Au. In our tests it moved some heavy elements' by next to nothing, and Bi's in Bi₂Se₃ by over half.", "The line was fitted to shifts from −1.47 to +2.45 mm/s, so one outside that range may be further off."], "structure": {"cell": {"a": 4.517, "b": 13.569, "c": 3.283}, "sites": [["Mg", "2a", 0, 0, 0], ["Mg", "4i", 0, 0.3358, 0], ["Cu", "2c", 0.5, 0, 0.5], ["Au", "4j", 0, 0.1637, 0.5]], "relaxed_in": "r²SCAN", "starting_structure": "a calculated one from the Alexandria database"}, "values": {"sites": {"Au": {"isomer_shift_mm_per_s": null, "quadrupole_splitting_mm_per_s": 0.33, "Vzz_1e21_V_per_m2": 3.14, "asymmetry": 0.01, "Vzz_axis": "along c"}}}, "ground_state": {"method": "r²SCAN", "program": "dft", "energy_above_hull_meV_per_atom": 41, "magnetic_order": "none"}, "notes_on_the_results": {"notes": ["The parameters are for atoms at rest. Velocities are for the γ ray of 77.3 keV. The splitting has the sign of eQVzz, for the ground level's tabulated quadrupole moment Q of +547 mb (Stone, IAEA, INDC(NDS)-0833, 2021).", "At Au the isomer shift comes out as +4.53 mm/s.", "At Au, a coarser mesh of k-points changes the quadrupole splitting by 0.03 mm/s.", "By Löwdin's projections in the DFT code, Au's d orbitals hold 9.83 electrons, and dxy + dx²−y² − (dxz + dyz)/2 − dz² is 0.00, with z along the axis of Vzz. These counts move charge from anions to cations, so they compare only between sites with like neighbours, and to about 0.03 electron. A positive imbalance makes Vzz more positive, but uneven p orbitals, which aren't counted, often outweigh it.", "The isomer shift is against a source in Pt, from the density at the nucleus by a straight line that is fitted to the measured shifts of 12 sites. It misses those by nearly a fifth of their range, so the shift isn't given as a value."]}, "run_times": {"this_property": ["r²SCAN single point with electric field gradients (6 atoms, 3,900 k-points): 71 s on 4 vCPUs (Intel Xeon).", "r²SCAN single point with electric field gradients on a coarser k-mesh as a check (6 atoms, 1,800 k-points): 21 s on 4 vCPUs (Intel Xeon).", "r²SCAN single point (6 atoms, 864 k-points): 21 s on 4 vCPUs (AMD EPYC).", "Together these used 7.5 vCPU-minutes."]}}